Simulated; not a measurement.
{"formula": "As4Se2S3", "space_group": "C2/c", "property": "electronic permittivity and Born charges", "method": {"name": "HSE06 perturbation theory, with the ions held, on the structure from r²SCAN+rVV10", "program": "dft", "known_error": "In our tests of HSE06 on 19 crystals without moments, the electronic permittivity was typically 2% from the measured one, and at worst 35% too low."}, "notes": ["Those differ slightly, which adds to the error of any difference between the runs, and can by itself fail a check.", "The structure's stability wasn't tested in HSE06."], "caution": "Some of these results are doubtful; see the notes after them.", "values": {"electronic_permittivity": null, "refractive_index": null, "principal_refractive_indices": null, "birefringence": null, "reflectance_below_the_gap": null, "electronic_polarisability_Å3_per_formula_unit": null, "electronic_permittivity_tensor": null, "born_charges_e": null}, "structure": {"cell": {"a": 9.996, "b": 11.161, "c": 8.758, "beta": 109.2}, "sites": [["As", "8f", 0.1029, 0.0693, 0.1504], ["As", "8f", 0.1064, 0.4435, 0.4834], ["Se", "8f", 0.1782, 0.3725, 0.9019], ["S", "4e", 0, 0.3389, 0.25], ["S", "8f", 0.0788, 0.1266, 0.5742]], "relaxed_in": "r²SCAN+rVV10", "starting_structure": "a calculated one from the Alexandria database"}, "ground_state": {"method": "r²SCAN+rVV10", "program": "dft", "energy_above_hull_meV_per_atom": 93, "magnetic_order": "none"}, "notes_on_the_results": {"notes": ["The numbers that follow are only as calculated, and are too unsure to count as results. The response to a field didn't converge with the k-points of our usual mesh, and no finer one was run.", "Electronic permittivity ε∞, with the ions held: 6.24 along b, and from 6.43 to 10.08 in the plane of a and c, with a mean of 7.59. Well below the gap and above the vibrations, the mean gives a refractive index of 2.754, and the birefringence is 0.676. Light that passes straight through the layers has indices of 2.536 and 3.175, which differ by 0.639.", "Born charges in e, as means over directions: As1 +2.16 (principal values +0.97, +2.15 and +3.36), As2 +1.29 (principal values +0.38, +1.64 and +1.86), Se −1.32 (principal values −3.02, −0.55 and −0.38), S1 −1.83 (principal values −3.05, −1.59 and −0.87), S2 −1.22 (principal values −2.32, −1.05 and −0.28).", "Where the gap without exact exchange is narrow or closed, as it is here, HSE06's electronic permittivity can be far off.", "The remaining notes are on the crystal's structure and ground state.", "At its size, the gap in r²SCAN+rVV10 is typically 20 to 40% too narrow, by our tests, and can be under half the real one."]}, "run_times": {"this_property": ["HSE06 single point (18 atoms, 18 k-points): 78 s on 16 vCPUs (Intel Xeon).", "HSE06 DFPT permittivity and Born charges with their ground state (18 atoms, 18 k-points): 21 min on 32 vCPUs (AMD EPYC).", "r²SCAN DFPT permittivity and Born charges with their ground state (18 atoms, 18 k-points): 8.7 min on 4 vCPUs (Intel Xeon Platinum 8488C).", "r²SCAN DFPT permittivity and Born charges with their ground state (18 atoms, 45 k-points, further k-points of its own for the field's response): 8 s on one H100 GPU.", "Together these used 12 vCPU-hours and 8 s of an H100."]}}